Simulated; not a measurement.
{"formula": "Lu3B5O12", "space_group": "Pmna", "property": "point defect", "of": {"defect": "Ge on B's site", "site": ["B", "4h", 0, 0.4628, 0.1492]}, "method": {"name": "HSE06 supercell at one k-point, with the atoms held where r²SCAN left them after a search in PBEsol, and corrected for its size", "program": "VASP 6.6.1, with our DFT code for the band gap and the permittivities, and pydefect 0.10.1 for the correction"}, "notes": ["Only the nearest neighbours are listed, so longer bonds may be left out.", "The remaining notes are on the crystal's structure and ground state.", "The measured crystal that matches it was made under high pressure, and may be only metastable at normal pressure.", "The gap in r²SCAN is typically 20 to 30% too narrow, by our tests."], "caution": "Some of these results are doubtful; see the notes after them.", "values": {"host_band_gap_eV": 7.17, "stable_charges": null, "transition_levels": [{"charges": "+1/-1", "above_valence_band_eV": 5.1, "below_conduction_band_eV": 2.07}, {"charges": "-1/-3", "above_valence_band_eV": null, "below_conduction_band_eV": null}]}, "structure": {"cell": {"a": 12.728, "b": 4.573, "c": 12.424}, "sites": [["Lu", "4e", 0.1322, 0, 0], ["Lu", "8i", 0.1354, 0.0028, 0.3064], ["B", "4f", 0.3384, 0.5, 0], ["B", "4h", 0, 0.4575, 0.3736], ["B", "4h", 0, 0.4628, 0.1492], ["B", "8i", 0.2019, 0.4677, 0.8491], ["O", "4g", 0.25, 0.66, 0.25], ["O", "4h", 0, 0.2394, 0.6398], ["O", "4h", 0, 0.242, 0.0697], ["O", "4h", 0, 0.3043, 0.2613], ["O", "8i", 0.0949, 0.3396, 0.855], ["O", "8i", 0.0959, 0.335, 0.4257], ["O", "8i", 0.2041, 0.2215, 0.1517], ["O", "8i", 0.2331, 0.3087, 0.5644]], "relaxed_in": "r²SCAN", "starting_structure": "a measured one from the Crystallography Open Database"}, "ground_state": {"method": "r²SCAN", "program": "our DFT code", "energy_above_hull_meV_per_atom": 0, "magnetic_order": "none"}, "notes_on_the_results": {"notes": ["Charges from +1 to −3 were calculated, in a supercell of 160 atoms whose images lie 9.1 Å apart. There, at one mean-value k-point, away from Γ, VASP relaxed 22 defect structures with PBEsol, and then, with r²SCAN, the best at each charge that the defect held. A relaxation stops, often at its first step in the second functional, once it is predicted to gain under 4 meV more in the first or 8 meV in the second, and that gain is counted. One that runs out of steps may have up to 50 meV left. The size correction (after Kumagai and Oba) uses a static permittivity of 9.6 to 10.1 by axis. Of three sites it is on the one that is lowest at a charge of +1, by 1.13 and 1.22 eV in PBEsol. Its other charges were started only there, and on another site its levels may differ. Of the four sites that B has, only three were calculated.", "VASP then ran HSE06 on five of the defect's structures and on the perfect cell, with the atoms held. Those are the states that were stable in r²SCAN or might become so, and the hybrid hasn't tested any other charge. The valence-band top is the perfect cell's highest level, moved by r²SCAN's step from its k-point to the true top, and the gap of 7.2 eV is HSE06's by our DFT code.", "The study in r²SCAN has these doubts. At a charge of −3, but for the move of the conduction-band bottom to HSE06's, electrons are bound hardly more deeply than in the perfect crystal, if at all, and may lie on the host. So that charge isn't counted. Whether a charge more negative than −1 is stable isn't known, since that turns on an energy that this method can't give. The hybrid ran only on its structures, so a level beside a charge of −3 isn't settled here either.", "As the Fermi level rises through the gap, the defect's charge seems to go from +1 to −1, then −3. (+1/−1) lies 5.10 eV above the valence-band top and 2.07 eV below the conduction-band bottom. It takes more than one electron at once (negative U), and there the charge 0 lies 0.66 eV higher. (−1/−3) isn't settled, and came out 6.49 eV above the valence-band top and 0.68 eV below the conduction-band bottom. It takes more than one electron at once, but there the charge −2 lies 0.08 eV higher, so near that a negative U isn't shown.", "Counting from the valence-band top, the study from r²SCAN's energies, in the same gap, has (+1/−1) at 5.07 eV; (−1/−3) at 6.46 eV. Not all of that study's levels are settled.", "At a charge of +1, it has 4 O at 1.70 to 1.78 Å, where B had 4 O at 1.41 to 1.57 Å. At a charge of −1, it has 4 O at 1.87 to 1.98 Å, where B had 4 O at 1.41 to 1.57 Å, and lies 0.5 Å off the site, and one O atom has moved 1.2 Å off its site. At a charge of −3, it has 2 O at 1.84 to 2.17 Å, where B had 4 O at 1.41 to 1.57 Å (of which 2 O are now 2.33 to 2.94 Å away), and lies 1.2 Å off the site, and one O atom has moved 0.8 Å off its site.", "HSE06 often makes so wide a gap too narrow, by a few tenths of an eV or, in the widest, by over 2 eV, so levels may lie further from one edge or both than is given, and one just inside the true gap may be missed."], "on_the_method": {"known_error": "Twenty donors' levels were 0.13 eV from measured ones on average, but the eight deeper than 0.1 eV were 0.3 off and the worst 1.2."}}, "run_times": {"this_property": ["Our DFT code, r²SCAN single point (80 atoms, 12 k-points): 9 s on 16 vCPUs (AMD EPYC).", "Our DFT code, HSE06 single point with band energies (80 atoms, 8 k-points, bands at 2 k-points): 5.3 min on 32 vCPUs (Intel Xeon).", "Our DFT code, r²SCAN single point with band energies (80 atoms, 32 k-points, bands at 4 k-points): 22 s on 16 vCPUs (AMD EPYC).", "Our DFT code, r²SCAN DFPT Γ-point phonons, permittivity and Born charges with their ground state (80 atoms, 12 k-points, further k-points of its own for the field's response): 4.2 min on 16 vCPUs (AMD EPYC).", "pydefect, finite-size charge corrections, 27 runs: 2 to 5 s each on 4 vCPUs, summing to 76 s.", "Its runs, timed or not, include those on the perfect crystal, and the semilocal search for the defect's structures."]}}